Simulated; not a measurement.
{"formula": "BiCuOSe", "space_group": "P4/nmm", "property": "relaxed structure and ground state", "method": {"name": "r²SCANh", "program": "dft", "in_general": "The crystal is relaxed with density functional theory in a plane-wave PAW code, using r²SCANh, a hybrid of r²SCAN with a tenth of exact exchange, with spin. DFT starts from a learned potential's guess (PET-MAD or PET-OMat) where that lies near the starting structure, and from the starting structure too where the guess goes far. A few collinear magnetic orders are tried wherever a moment survives, and the relaxation keeps the starting symmetry unless such an order lowers it. All this is at 0 K, for perfectly ordered crystals, without zero-point energy, spin–orbit coupling, a Hubbard U or long-range dispersion forces. Here r²SCAN relaxes each crystal first and searches its magnetic orders. r²SCANh then relaxes it again on a coarser k-mesh, and its energy is corrected to the usual mesh by the change that r²SCAN shows between the two. That leaves an error of about 2 meV per atom in an insulator, and up to 20 in a metal. Where both functionals give a crystal no moments and a gap of over 0.15 eV, and r²SCAN shows that the coarser mesh displaces its structure, that is corrected in the same way.", "caveats": ["Spin–orbit coupling, which is left out, may narrow or close this gap. In our tests on 266 insulators with bismuth, pooled over methods from PBE and r²SCAN to hybrids and G₀W₀, it took 0.45 eV off the gap in the median, and up to 1.7."]}, "values": {"volume_Å3_per_atom": 17.21, "density_g_per_cm3": 8.87, "formation_energy_eV_per_atom": -0.736, "band_gap_eV": 1.12, "least_direct_gap_eV": 1.23, "magnetic_order": "none"}, "structure": {"origin_choice": 2, "cell": {"a": 3.909, "c": 9.008}, "sites": [["Bi", "2c", 0.25, 0.25, 0.3616], ["Cu", "2a", 0.75, 0.25, 0], ["O", "2b", 0.75, 0.25, 0.5], ["Se", "2c", 0.25, 0.25, 0.8262]], "relaxed_in": "r²SCANh", "starting_structure": "a calculated one from the Materials Project", "before_relaxation": {"space_group": "P4/nmm", "origin_choice": 2, "cell": {"a": 3.95, "c": 9.068}, "sites": [["Bi", "2c", 0.25, 0.25, 0.3602], ["Cu", "2a", 0.75, 0.25, 0], ["O", "2b", 0.75, 0.25, 0.5], ["Se", "2c", 0.25, 0.25, 0.8272]]}}, "notes_on_the_results": {"notes": ["Relaxed BiCuOSe: space group P4/nmm, 8 atoms in the primitive cell, 17.21 Å³ per atom, 8.87 g/cm³", "Neighbours: Bi has 4 O at 2.32 Å and 4 Se at 3.24 Å. Cu has 4 Se at 2.50 Å and 4 Cu at 2.76 Å [CuSe₄ tetrahedron, angles 103 to 113°]. O has 4 Bi at 2.32 Å. Se has 4 Cu at 2.50 Å and 4 Bi at 3.24 Å. The shortest Bi–Bi distance is 3.72 Å and Bi–Cu 3.80 Å.", "The strongest bonds, judged by their lengths, form layers, but the longer bonds between those, of which the shortest is Bi–Se at 3.24 Å, add up to enough for the network to count as three-dimensional.", "Formation energy: −0.736 eV per atom, from rhombohedral Bi (space group R-3m), fcc Cu (space group Fm-3m), O₂ molecules and trigonal Se (space group P3_121).", "Magnetism: no moments. No lower state with moments came from a search in r²SCAN, or from a start with high spins in r²SCANh.", "r²SCAN had relaxed the crystal to 17.32 Å³ per atom.", "Band gap (r²SCANh): 1.12 eV, indirect, from a point near k = (0.19, 0.17, 0.01) to Z. The least direct gap is 1.23 eV, at Z. Spin–orbit coupling, which is left out, may narrow or close this gap. In our tests on 266 insulators with bismuth, pooled over methods from PBE and r²SCAN to hybrids and G₀W₀, it took 0.45 eV off the gap in the median, and up to 1.7. On this structure r²SCAN's gap is 0.56 eV, and its least direct gap is 0.65 eV. Here k is in the reciprocal axes of the conventional cell."]}, "run_times": {"this_calculation": ["r²SCAN single point, 4 runs (8 atoms): from 4 s (64 k-points) to 10 s (256 k-points) on 4 vCPUs (AMD EPYC), summing to 31 s.", "r²SCAN relaxation, 2 runs (8 atoms): 8 s (128 k-points, 6 steps) and 16 s (256 k-points, 5 steps) on 4 vCPUs (AMD EPYC).", "r²SCANh single point, 3 runs (8 atoms): from 15 s (64 k-points, spin-polarised) to 22 s (64 k-points) on 16 vCPUs, summing to 54 s.", "r²SCANh single point, 2 runs (8 atoms, 64 k-points): 37 s and 41 s (spin-polarised) on 16 vCPUs.", "PBEsol+U single point (8 atoms, 16 k-points, spin-polarised): 6 s on 4 vCPUs (AMD EPYC).", "r²SCANh relaxation (8 atoms, 64 k-points, 6 steps): 38 s on 16 vCPUs (AMD EPYC).", "r²SCAN single point with band energies, 3 runs (8 atoms, 192 k-points): from 9 s (bands at 15 k-points) to 15 s (bands at 102 k-points) on 4 vCPUs (AMD EPYC), summing to 34 s.", "r²SCANh single point with band energies (8 atoms, 147 k-points, bands at 6 k-points): 28 s on 16 vCPUs (Intel Xeon).", "Together these used 59 vCPU-minutes."]}}